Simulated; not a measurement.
{"formula": "RhPd2Cu", "space_group": "R3m", "property": "optical response and colour of a metal", "method": {"name": "r²SCAN", "program": "dft", "known_error": "In our tests on 21 metals, its reflectance near 633 nm missed the measured one by 4 percentage points in the median, but by 19 to 28 in copper, TiN and AuAl₂, and in an earlier test by 38 in VN."}, "notes": ["The spectrum is that of independent particles, without local fields or spin–orbit coupling. The free electrons' damping isn't calculated, but taken as 0.1 eV. The transitions between bands are smeared by 0.1 eV, and their lifetimes, which would smooth peaks and dips, are left out.", "A reflectance is a flat surface's at normal incidence, and the colour is that of its mirror reflection in daylight. They and ε are means over polarisations. The film is free-standing and has that mean ε, and the sunlight is AM1.5G. The sphere is far smaller than the wavelength, and a value for a range is a mean over photon energy.", "r²SCAN puts the filled d bands of Cu too high, so any transitions from them begin too low, in a true metal by some tenths of an eV. These are the figures of the magnetic order that is given, and can change much with that order. The plasma energy and colour can be far off if the moments are false.", "The lowest plasmon is taken as the first energy at which ε₁ rises through zero with an ε₂ under 2, or under 5 if that zero is sharp. The strongest peak of energy loss can lie far higher. Over 8 eV ε₁ often grazes zero, so the plasmon can be many eV wide, and another zero could have counted. Its energy hasn't been tested against measurement.", "The remaining notes are on the crystal's structure and ground state.", "r²SCAN can give a metal moments that are too large, or that the real one lacks, and can choose the wrong order."], "caution": "The crystal's structure or ground state is in some doubt; see the notes after the results.", "values": {"unscreened_plasma_energy_of_free_electrons_eV": 6.19, "least_unscreened_plasma_energy_over_polarisations_eV": 5.55, "polarisation_of_plasmon_and_onset": "across c", "lowest_plasmon_eV": 8.48, "interband_onset_eV": null, "reflectance_percent": {"450 nm": 67, "550 nm": 68, "633 nm": 69, "650 nm": 70}, "permittivity_at_633_nm": {"ε1": -14, "ε2": 23}, "interband_ε2": {"0.5 eV": 104, "0.75 eV": 73, "1 eV": 49, "1.25 eV": 38, "1.5 eV": 30, "2 eV": 22, "3 eV": 12, "5 eV": 5.4}, "plasmonic_quality_−ε1/ε2_at_633_nm": 0.61, "colour_CIELAB": {"L*": 86, "a*": 0, "b*": 1, "C*": 1}, "sunlight_absorbed_by_an_opaque_piece_percent": 27, "daylight_through_a_10_nm_film_percent": 18, "width_of_hyperbolic_range_eV": 0.0, "absorption_of_a_small_sphere_in_water_um2_per_um3": {"400 to 700 nm": 13, "700 to 1350 nm": 3.1}, "mean_interband_ε2_from_800_to_2500_nm": 56}, "structure": {"cell": {"a": 2.719, "c": 26.161}, "sites": [["Rh", "3a", 0, 0, 0], ["Pd", "3a", 0, 0, 0.2467], ["Pd", "3a", 0, 0, 0.4197], ["Cu", "3a", 0, 0, 0.833]], "relaxed_in": "r²SCAN", "starting_structure": "a calculated one from the Alexandria database"}, "ground_state": {"method": "r²SCAN", "program": "dft", "energy_above_hull_meV_per_atom": 92, "magnetic_order": "ferromagnetic", "kind_of_order_is_decided_in_this_method": false}, "notes_on_the_results": {"notes": ["The free electrons' plasma energy is 6.19 eV (6.5 across c and 5.6 along c). The plasmon is given for light polarised across c, where the crystal conducts best. With the transitions between bands, the lowest plasmon lies at 8.48 eV, where that polarisation's ε₁ rises through zero and ε₂, with the free electrons' part, is 1.8.", "For light polarised across c, the ε₂ of the transitions between bands is already over 1 at 0.3 eV, the lowest energy that is looked at, so no onset is given. A clear window, in which it stays under 1 just above the plasmon, is looked for only where the plasmon lies under 5 eV.", "The absorption of a small sphere of it in water has no strong, clear peak between 0.5 and 5 eV, but rises to 98 μm² per μm³ by 5 eV. The sphere's plasmon needs ε₁ near −3.5 and a small ε₂.", "The remaining notes are on the crystal's structure and ground state.", "The magnetic order is undecided, since the lowest states are too close to rank with confidence.", "The ground state leaves out spin–orbit coupling, which is strong on Rh, and can change or remove the moments, and with them the order and any gap."]}, "run_times": {"this_property": ["r²SCAN single point with independent-particle optics (4 atoms, 5,400 k-points, 74 bands, k·p interpolation between the k-points, spin-polarised): 66 s on 16 vCPUs (AMD EPYC)."]}}